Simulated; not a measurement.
{"property": "formation energy and charge levels of a defect in a 2D semiconductor or insulator", "host": "monolayer WTe₂ (2H)", "formula": "WTe2", "defect": "an interstitial of Li inside the layer", "symbol": "Li_i", "series": ["Interstitials in monolayer WTe₂, with what is put in changing", "Monolayers with Li as an interstitial, with the host changing"], "method": "Plane-wave PAW DFT in our DFT code, on a free-standing monolayer that repeats only in its plane, with no symmetry and no vibrations. r²SCAN+rVV10 made 96 rough relaxations in a cell of 36 sites at one k-point, from different sites, remade bonds, random moves and net spins, and from the lowest neutral shapes among 120 relaxations in a learned potential. The search had no starts from the learned potential PET-MAD. In 3,051 other cases its starts gave a neutral form over 0.1 eV (4% of a typical gap) below the other first starts' in 1.0%, and such a form of another defect in 2.4%. That test covered only neutral states. r²SCAN+rVV10 relaxed the lowest few at each charge in the main cell of 108 sites at Γ, and HSE06, which has no dispersion here, relaxed the lowest few of those, and each charge's shape at the next. r²SCAN+rVV10 also tried HSE06's lowest. rev-vdW-DF2 relaxed only r²SCAN+rVV10's lowest, or failing that HSE06's. Each of these three functionals has its own lattice, which is held. Forces were brought under 0.025 eV/Å. The charges from −2 to +2 were tried. The screened hybrid is a single point on HSE06's structure. It is r²SCAN with a share of exact exchange that follows the sheet's calculated screening, from 5% at short range to 100% at long range. Spin–orbit coupling is only in the values that name it, which are single points with any moment along the normal. Each listed charge's lowest state in the main cell was tested by our DFT code's search for lower electronic states. A charged cell is corrected to a lone defect by our own form of the dielectric-slab correction (after Komsa and others, Phys. Rev. X 4, 031044), with r²SCAN+rVV10's static polarisabilities and the far atoms' potentials. VASP 6.6.1 repeated r²SCAN+rVV10's structures as single points.", "lab_check_and_known_error": "This kind missed its lab check for levels, sites and ionisation energies, and passed it for the type of doping. The levels were measured by tunnelling in Mo and W dichalcogenides on substrates, while these sheets are free, and are themselves uncertain by 0.1 to 0.35 eV. With spin–orbit shifts added, HSE06's one-electron levels missed 21 measured depths by 0.30 eV on average (14% of the gap, against a mark of 10%), mostly by being shallower, and ordered 87% of clearly different pairs rightly. Its charge transition levels missed 12 by 0.29 eV (15%), the screened hybrid's by 0.27 (14%), and both ordered only 55% rightly. HSE06 had the measured type of doping in 24 of 26 cases, and the site, shape or spin in 10 of 14, some of them measured on thicker crystals, and two hosts' ionisation energies missed by 3% on average. Before doubtful measurements were set aside those were 25 of 29, 10 of 15 and, for three hosts, 6%. No formation energy was checked against a measurement. In r²SCAN+rVV10, and mostly in Mo and W dichalcogenides, a cell about twice as large moved formation energies and levels by 0.02 eV on average (under 1% of the mean energy or gap), though a shallow carrier's can move by 0.2. In that functional VASP repeated 49 formation energies to 0.02 eV on average (0.7% of their mean size), and 99 levels to under 0.01 eV (0.3% of the gap). In 59 cases from across this kind, a search with three times the starts found an HSE06 state that was over 0.1 eV lower (4% of a typical gap) at 10 of 195 charges, by up to 0.85 eV, though at none in a Mo or W dichalcogenide.", "definitions": "A defect counts as named while its guests stay near their sites and no other atom leaves its own by most of a bond. Other defects of the same atoms, such as swaps, weren't searched in full. Charge transition levels are thermodynamic, between the lowest shapes and spins found at each charge, and include the weakly screened energy of charging a sheet in vacuum. Of the band gaps, only the screened hybrid's and G₀W₀'s have that energy too, so a level just beyond another method's edge (a negative depth) can be inside a free sheet's gap. The screened hybrid's depths can be a few tenths of an eV too large, as its gap is mostly wider than G₀W₀'s and lacks spin–orbit coupling. A substrate or a dielectric would narrow the gap, and make donors and acceptors shallower. A carrier spreads over the cell if its mean weight on the outer half of the atoms is over 60% of that on all. A charge that is only such a carrier isn't counted, and a method that doesn't hold a charge has no value for its levels. A defect that is positive at mid-gap acts as a donor, and one that is negative as an acceptor, while a neutral one may still be a deep trap. There two charges are given where a level lies within 0.1 eV, and a neutral defect's spread carrier counts as given up. The screening length is 2π times the in-plane polarisability. One-electron levels are Kohn–Sham eigenvalues above that method's valence band, aligned by the far atoms with no charge correction. They're among the ten bands on either side of the last filled one, less those that spread over the cell. Without spin or spin–orbit coupling each holds two electrons. HSE06's solid reservoirs have r²SCAN+rVV10's cells, which are scaled to its own minimum unless they hold layers, chains or molecules. In a limit that is rich in one of the host's elements, the monolayer sets the other's, and no further compound is considered. A method in which the monolayer is unstable against its elements has no such limits. Heights count from the bent sheet, and nearest atoms are in Å from the defect's middle, with z along the normal. Moments are Hirshfeld's. A small v is a vacancy.", "notes": ["This semiconducting 2H form of WTe₂ is metastable. In r²SCAN+rVV10 the 1T′ monolayer is 0.12 eV lower for each formula unit.", "In HSE06 and r²SCAN+rVV10 neutral Li_i is metastable, since the same atoms are lower as another defect, which is described at the end. No barrier between them was calculated, and no other neutral value is of that form.", "Li_i(+1) has another spin within 0.05 eV in HSE06, so its spin is undecided.", "Li_i(0) has another spin within 0.05 eV in HSE06, so its spin is undecided.", "Li_i(-1) has another spin within 0.05 eV in HSE06, so its spin is undecided.", "In HSE06 the level to the charge +2 lies well inside the valence band, and isn't listed."], "host_values": {"lattice_constants_Å": {"HSE06": [3.52], "r²SCAN+rVV10": [3.538], "rev-vdW-DF2": [3.541]}, "bonds_in_HSE06_Å": {"W–Te": [2.71]}, "band_gap_eV": {"HSE06": 1.53, "screened hybrid": 1.9, "r²SCAN+rVV10": 1.18, "rev-vdW-DF2": 1.1, "r²SCAN+rVV10 with spin–orbit coupling": 0.86, "G₀W₀ from r²SCAN, on HSE06's structure": 1.71}, "valence_band_from_the_vacuum_eV": {"HSE06": -5.0, "screened hybrid": -5.2, "r²SCAN+rVV10": -4.88, "rev-vdW-DF2": -4.9, "r²SCAN+rVV10 with spin–orbit coupling": -4.59}, "static_screening_length_in_r²SCAN+rVV10_Å": 61.4, "carriers_trapped_by_the_perfect_sheet": {"about": "In the same cells and methods, the sheet with no defect was searched for a pair of holes or of electrons that traps itself, from joined atoms and broken bonds, and in HSE06 for a single carrier, from a few distortions. A positive depth means that they are lower trapped than in the band, and a negative one that the state is metastable. No barrier to trapping was calculated, and none of this was checked against a measurement.", "states": [{"carriers": "an electron", "structure_in_HSE06": "No bond is made or broken. The largest moment is 0.49 μB, on W.", "transition": "(0/-1)", "below_the_conduction_band_eV": {"HSE06": -0.28, "screened hybrid": -0.08}}]}, "formation_energy_eV_per_formula_unit": {"HSE06": -0.39, "r²SCAN+rVV10": 0.01, "rev-vdW-DF2": 0.06}}, "formation_energy_when_neutral_eV": {"caution": "Some of these results are doubtful; see the notes after them.", "from bcc Li": {"HSE06": 1.39, "r²SCAN+rVV10": 1.42, "rev-vdW-DF2": 1.65, "r²SCAN+rVV10 in VASP": 1.42}, "notes_on_the_results": {"caution": ["At the charge 0 the same atoms were 1.0 eV lower as another defect, in HSE06, which isn't counted."]}}, "energy_released_as_the_free_neutral_atom_joins_the_sheet_eV": {"HSE06": 0.16, "r²SCAN+rVV10": 0.2, "rev-vdW-DF2": -0.09}, "charge_with_the_Fermi_level_at_mid_gap": {"HSE06": "0", "screened hybrid": "0", "r²SCAN+rVV10": "0", "rev-vdW-DF2": "0"}, "charges_stable_within_the_gap": {"HSE06": [0, -1], "screened hybrid": [1, 0, -1]}, "charge_transition_levels": [{"transition": "(+1/0)", "caution": "Some of these results are doubtful; see the notes after them.", "from_the_vacuum_eV": {"HSE06": -5.07, "screened hybrid": -5.03, "r²SCAN+rVV10": -5.03, "rev-vdW-DF2": -4.91, "r²SCAN+rVV10 with spin–orbit coupling": -4.88, "r²SCAN+rVV10 in VASP": -5.03}, "above_the_valence_band_eV": {"HSE06": -0.08, "screened hybrid": 0.17, "r²SCAN+rVV10": -0.15, "rev-vdW-DF2": -0.01, "r²SCAN+rVV10 with spin–orbit coupling": -0.29}, "below_the_conduction_band_eV": {"HSE06": 1.6, "screened hybrid": 1.73, "r²SCAN+rVV10": 1.32, "rev-vdW-DF2": 1.11, "r²SCAN+rVV10 with spin–orbit coupling": 1.15}, "notes_on_the_results": {"caution": ["At the charge +1 the same atoms were 1.9 eV lower as another defect, in r²SCAN+rVV10's rough search, which isn't counted. At the charge 0 the same atoms were 1.0 eV lower as another defect, in HSE06, which isn't counted."]}}, {"transition": "(0/-1)", "caution": "Some of these results are doubtful; see the notes after them.", "from_the_vacuum_eV": {"HSE06": -3.76, "screened hybrid": -3.78, "r²SCAN+rVV10": -3.87, "rev-vdW-DF2": -4.09, "r²SCAN+rVV10 with spin–orbit coupling": -3.83, "r²SCAN+rVV10 in VASP": -3.87}, "above_the_valence_band_eV": {"HSE06": 1.24, "screened hybrid": 1.42, "r²SCAN+rVV10": 1.01, "rev-vdW-DF2": 0.81, "r²SCAN+rVV10 with spin–orbit coupling": 0.76}, "below_the_conduction_band_eV": {"HSE06": 0.29, "screened hybrid": 0.48, "r²SCAN+rVV10": 0.17, "rev-vdW-DF2": 0.29, "r²SCAN+rVV10 with spin–orbit coupling": 0.1}, "notes_on_the_results": {"caution": ["At the charge 0 the same atoms were 1.0 eV lower as another defect, in HSE06, which isn't counted."]}}, {"transition": "(-1/-2)", "from_the_vacuum_eV": {"HSE06": -3.15, "screened hybrid": -3.16, "r²SCAN+rVV10": -3.22, "rev-vdW-DF2": -3.35, "r²SCAN+rVV10 with spin–orbit coupling": -3.25, "r²SCAN+rVV10 in VASP": -3.22}, "above_the_valence_band_eV": {"HSE06": 1.85, "screened hybrid": 2.04, "r²SCAN+rVV10": 1.66, "rev-vdW-DF2": 1.54, "r²SCAN+rVV10 with spin–orbit coupling": 1.34}, "below_the_conduction_band_eV": {"HSE06": -0.32, "screened hybrid": -0.14, "r²SCAN+rVV10": -0.49, "rev-vdW-DF2": -0.45, "r²SCAN+rVV10 with spin–orbit coupling": -0.49}, "notes_on_the_results": {"caution": ["In HSE06 and the screened hybrid the perfect sheet's own level for trapped electrons is deeper than this one or within 0.2 eV of it, so in this step the defect holds them little better, if at all."]}}], "agreement_of_the_methods": "HSE06, r²SCAN+rVV10 and rev-vdW-DF2 agree on the sign of the formation energy from the elements, and span 0.26 eV, or 16% of the largest. HSE06, screened hybrid, r²SCAN+rVV10 and rev-vdW-DF2 agree on its charge at mid-gap. From the vacuum, the 4 functionals' (+1/0) levels span 0.16 eV, or 10% of HSE06's gap. From the vacuum, the 4 functionals' (0/-1) levels span 0.33 eV, or 22% of HSE06's gap. From the vacuum, the 4 functionals' (-1/-2) levels span 0.20 eV, or 13% of HSE06's gap.", "states": [{"charge": 1, "method": "HSE06", "net_spin_μB": 2, "structure": "One Li lies in the sheet's middle plane, in a hollow, with 3 W at 2.40 (×2) and 2.46 Å and 6 Te at 2.62 (×2) and 2.68 (×4) Å. Of the host's atoms, these have drawn together: W–W from 3.52 to 3.11 Å (×2), W–W from 3.52 to 3.15 Å (×2) and W–W from 3.52 to 3.16 Å (×2).", "largest_moments_μB": ["W 0.78", "W 0.78", "W 0.06", "Li 0.05"], "Bader_charges_e": ["Li +0.79"], "one_electron_levels_in_the_gap_eV": {"HSE06": ["0.52: up, empty, 63% on W, 32% on Te, 5% on Li", "0.56: down, empty, 62% on W, 33% on Te, 5% on Li", "1.14 (×2): down, empty, 66% on W, 30% on Te, 5% on Li"], "r²SCAN+rVV10 with spin–orbit coupling": ["0.11 (×2): empty", "0.47: empty", "0.60: empty"]}, "charge_correction_eV": 0.66, "nearest_atoms": ["Li 0.00 0.00 0.00", "W -2.11 -1.15 0.00", "W 2.11 -1.15 0.00", "W 0.00 2.46 0.00", "Te 0.00 -1.98 -1.71", "Te 0.00 -1.98 1.71", "Te 1.76 1.08 -1.71", "Te -1.76 1.08 -1.71", "Te 1.76 1.08 1.71", "Te -1.76 1.08 1.71", "W 0.00 -4.09 0.00", "W 3.59 2.11 0.00", "W -3.59 2.11 0.00"], "next_states_found": [{"higher_by_eV": {"HSE06": 0.02}, "net_spin_μB": 0, "structure": "One Li lies in the sheet's middle plane, in a hollow, with 3 W at 2.40 (×2) and 2.46 Å and 6 Te at 2.62 (×2) and 2.68 (×4) Å. Of the host's atoms, these have drawn together: W–W from 3.52 to 3.12 Å (×2), W–W from 3.52 to 3.14 Å, W–W from 3.52 to 3.15 Å and W–W from 3.52 to 3.16 Å (×2). Its moments are opposed (a broken-symmetry state), so this isn't a true gap between multiplets."}, {"higher_by_eV": {"HSE06": 0.26}, "net_spin_μB": 2, "structure": "One W lies in the sheet's middle plane, in a hollow, with 2 W at 2.59 and 2.61 Å, 6 Te at 2.68 (×2), 2.72 (×2) and 2.85 (×2) Å and 1 Li at 2.70 Å. One Li lies 1.33 Å sideways from a site of W, with 4 Te at 2.58 (×2) and 2.69 (×2) Å and 3 W at 2.66, 2.70 and 2.82 Å. From it, that site's other neighbours are 2 Te at 3.94 Å. Of the host's atoms, these have drawn together: W–W from 3.52 to 3.15 Å."}]}, {"charge": 0, "method": "HSE06", "net_spin_μB": 3, "structure": "One Li lies in the sheet's middle plane, in a hollow, with 3 W at 2.42 Å and 6 Te at 2.66 Å. Of the host's atoms, these have drawn together: W–W from 3.52 to 3.17 Å (×6).", "largest_moments_μB": ["W 0.81", "W 0.81", "W 0.81", "Li 0.08", "W -0.06", "W -0.06", "W -0.06"], "Bader_charges_e": ["Li +0.80"], "one_electron_levels_in_the_gap_eV": {"HSE06": ["1.12: down, empty, 62% on W, 34% on Te", "1.30 (×2): down, empty, 69% on W, 27% on Te, 5% on Li"], "r²SCAN+rVV10 with spin–orbit coupling": ["0.52: empty", "0.59: empty", "0.74: empty"]}, "nearest_atoms": ["Li 0.00 0.00 0.00", "W 0.00 2.42 0.00", "W 2.09 -1.21 0.00", "W -2.09 -1.21 0.00", "Te -1.77 1.02 1.70", "Te -1.77 1.02 -1.70", "Te 1.77 1.02 1.70", "Te 1.77 1.02 -1.70", "Te 0.00 -2.04 1.70", "Te 0.00 -2.04 -1.70", "W -3.59 2.07 0.00", "W 0.00 -4.15 0.00", "W 3.59 2.07 0.00"], "next_states_found": [{"higher_by_eV": {"HSE06": 0.05}, "net_spin_μB": 1, "structure": "One Li lies in the sheet's middle plane, in a hollow, with 3 W at 2.41 Å and 6 Te at 2.65 (×2) and 2.67 (×4) Å. Of the host's atoms, these have drawn together: W–W from 3.52 to 3.16 Å (×2) and W–W from 3.52 to 3.17 Å (×2). Its moments are opposed (a broken-symmetry state), so this isn't a true gap between multiplets."}]}, {"charge": -1, "method": "HSE06", "net_spin_μB": 2, "structure": "One Li lies in the sheet's middle plane, in a hollow, with 3 W at 2.42 Å and 6 Te at 2.64 (×4) and 2.66 (×2) Å. Of the host's atoms, these have drawn together: W–W from 3.52 to 3.16 Å (×2) and W–W from 3.52 to 3.17 Å (×2).", "largest_moments_μB": ["W 0.76", "W 0.76", "W 0.12", "W 0.08", "W -0.06", "W -0.06", "Li 0.06"], "Bader_charges_e": ["Li +0.79"], "one_electron_levels_in_the_gap_eV": {"HSE06": ["0.13: up, filled, 60% on W, 36% on Te", "0.55: up, filled, 65% on W, 30% on Te, 6% on Li", "0.68: down, filled, 64% on W, 32% on Te, 5% on Li", "1.25: down, empty, 65% on W, 30% on Te, 5% on Li", "1.32: down, empty, 69% on W, 26% on Te, 5% on Li"], "r²SCAN+rVV10 with spin–orbit coupling": ["0.17: filled", "0.45: filled", "0.58: empty", "0.74: empty"]}, "charge_correction_eV": 0.66, "nearest_atoms": ["Li 0.00 0.00 0.00", "W 0.00 2.41 0.00", "W 2.09 -1.22 0.00", "W -2.09 -1.22 0.00", "Te 1.76 1.01 1.70", "Te 1.76 1.01 -1.70", "Te -1.76 1.01 1.70", "Te -1.76 1.01 -1.70", "Te 0.00 -2.04 1.71", "Te 0.00 -2.04 -1.71", "W -3.57 2.05 0.00", "W 3.57 2.06 0.00", "W 0.00 -4.14 0.00"], "next_states_found": [{"higher_by_eV": {"HSE06": 0.03}, "net_spin_μB": 0, "structure": "One Li lies in the sheet's middle plane, in a hollow, with 3 W at 2.40 and 2.42 (×2) Å and 6 Te at 2.63 (×4) and 2.68 (×2) Å. Of the host's atoms, these have drawn together: W–W from 3.52 to 3.15 Å (×2). Its moments are opposed (a broken-symmetry state), so this isn't a true gap between multiplets."}, {"higher_by_eV": {"HSE06": 0.29}, "net_spin_μB": 0, "structure": "One Li lies in the sheet's middle plane, in a hollow, with 3 W at 2.31 and 2.41 (×2) Å and 6 Te at 2.55 (×4) and 2.92 (×2) Å. Of the host's atoms, these have drawn together: W–W from 3.52 to 3.09 Å (×2)."}]}, {"charge": -2, "method": "HSE06", "net_spin_μB": 1, "structure": "One Li lies in the sheet's middle plane, in a hollow, with 3 W at 2.42 (×2) and 2.45 Å and 6 Te at 2.59 (×2) and 2.67 (×4) Å. Of the host's atoms, these have drawn together: W–W from 3.52 to 3.11 Å, W–W from 3.52 to 3.12 Å, W–W from 3.52 to 3.13 Å and W–W from 3.52 to 3.14 Å.", "largest_moments_μB": ["W 0.69", "W 0.08", "W 0.08", "W 0.06"], "Bader_charges_e": ["Li +0.79"], "one_electron_levels_in_the_gap_eV": {"HSE06": ["0.17: up, filled, 62% on W, 35% on Te", "0.61: up, filled, 63% on W, 32% on Te", "0.68: up, filled, 64% on W, 30% on Te, 6% on Li", "0.66: down, filled, 63% on W, 34% on Te", "0.74: down, filled, 64% on W, 30% on Te, 6% on Li", "1.33: down, empty, 68% on W, 27% on Te"], "r²SCAN+rVV10 with spin–orbit coupling": ["0.10: filled", "0.27: filled", "0.41 (×2): filled", "0.44: filled", "0.70: empty"]}, "charge_correction_eV": 2.67, "nearest_atoms": ["Li 0.00 0.00 0.00", "W 0.06 2.41 0.00", "W -2.06 -1.27 0.00", "W 2.12 -1.23 0.00", "Te -1.71 0.98 -1.68", "Te -1.71 0.98 1.68", "Te 1.79 0.98 1.70", "Te 1.79 0.98 -1.70", "Te 0.04 -2.05 1.70", "Te 0.04 -2.05 -1.71", "W -3.54 2.04 0.00", "W 3.59 2.03 0.00", "W 0.04 -4.13 0.00"], "next_states_found": [{"higher_by_eV": {"HSE06": 0.18}, "net_spin_μB": 1, "structure": "One W lies in the sheet's middle plane, in a hollow, with 2 W at 2.59 and 2.61 Å, 1 Li at 2.63 Å and 6 Te at 2.67 (×2), 2.71 (×2) and 2.81 (×2) Å. One Li lies 1.20 Å sideways from a site of W, with 4 Te at 2.55 (×2) and 2.69 (×2) Å and 3 W at 2.63, 2.68 and 2.88 Å. From it, that site's other neighbours are 2 Te at 3.76 Å. Of the host's atoms, these have drawn together: W–W from 3.52 to 3.16 Å."}, {"higher_by_eV": {"HSE06": 0.44}, "net_spin_μB": 3, "structure": "One W lies in the sheet's middle plane, in a hollow, with 2 W at 2.59 and 2.61 Å, 1 Li at 2.64 Å and 6 Te at 2.67 (×2), 2.71 (×2) and 2.81 (×2) Å. One Li lies 1.16 Å sideways from a site of W, with 4 Te at 2.55 (×2) and 2.70 (×2) Å and 3 W at 2.64, 2.69 and 2.92 Å. From it, that site's other neighbours are 2 Te at 3.78 Å."}]}], "lowest_neutral_shapes_of_the_search": [{"method": "r²SCAN+rVV10, roughly, in the small cell", "above_the_lowest_eV": 0.0, "net_spin_μB": 1, "structure": "One Li lies in the sheet's middle plane, in a hollow, with 3 W at 2.50 Å and 6 Te at 2.66 Å. Of the host's atoms, these have drawn together: W–W from 3.54 to 2.83 Å (×2), W–W from 3.54 to 2.89 Å (×4), W–W from 3.54 to 2.91 Å and W–W from 3.54 to 3.00 Å (×2)."}, {"method": "r²SCAN+rVV10, roughly, in the small cell", "above_the_lowest_eV": 0.37, "net_spin_μB": 1, "structure": "One Li lies in the sheet's middle plane, in a hollow, with 3 W at 2.40 and 2.42 (×2) Å and 6 Te at 2.65 (×2) and 2.67 (×4) Å. Of the host's atoms, these have drawn together: W–W from 3.54 to 3.14 Å, W–W from 3.54 to 3.16 Å, W–W from 3.54 to 3.17 Å, W–W from 3.54 to 3.18 Å and W–W from 3.54 to 3.19 Å."}, {"method": "r²SCAN+rVV10, roughly, in the small cell", "above_the_lowest_eV": 0.62, "net_spin_μB": 1, "structure": "One W lies in the sheet's middle plane, in a hollow, with 2 W at 2.59 and 2.61 Å, 1 Li at 2.67 Å and 6 Te at 2.68 (×2), 2.71 (×2) and 2.85 (×2) Å. One Li lies 1.26 Å sideways from a site of W, with 4 Te at 2.57 (×2) and 2.68 (×2) Å and 3 W at 2.64, 2.67 and 2.85 Å. From it, that site's other neighbours are 2 Te at 3.87 Å. Of the host's atoms, these have drawn together: W–W from 3.54 to 3.16 Å and W–W from 3.54 to 3.18 Å."}], "the_same_neutral_atoms_as_another_defect": {"lower_by_eV": {"HSE06": 1.01, "r²SCAN+rVV10": 1.11}, "method": "HSE06", "net_spin_μB": 1, "structure": "One Li lies 1.59 Å beyond the sheet's outer plane of atoms, in line with a site of W along the normal, with 3 Te at 2.65 (×2) and 2.68 Å and 1 W at 3.37 Å."}, "run_times": ["r²SCAN+rVV10 single point in our DFT code (36 atoms): 15 s on 4 vCPUs (AMD EPYC).", "r²SCAN+rVV10 rough relaxations of the search, up to eight in turn, in our DFT code, 20 runs (37 atoms): 50 to 3,426 s each on 4 vCPUs (AMD EPYC 9755).", "relaxations with a learned potential, and not DFT (37 atoms): 7 s on one shared H100.", "r²SCAN+rVV10 single point in our DFT code, 7 runs (108 to 109 atoms): 45 to 298 s each on 16 vCPUs (AMD EPYC, AMD EPYC 9755, Intel Xeon 6975P-C).", "r²SCAN+rVV10 relaxation in our DFT code, 18 runs (109 atoms): 192 to 648 s each on 16 vCPUs (AMD EPYC 9755).", "HSE06 single point in our DFT code (108 atoms): 13 s on one H100.", "HSE06 relaxation in our DFT code, 18 runs (109 atoms): 18 to 38 s each on one H100.", "r²SCAN+rVV10 search for a lower electronic state in our DFT code, 8 runs (109 atoms): 725 to 2,743 s each on 16 vCPUs (AMD EPYC 9755, Intel Xeon Platinum 8488C).", "HSE06 search for a lower electronic state in our DFT code, 6 runs (109 atoms): 54 to 72 s each on one H100.", "screened hybrid single point in our DFT code (108 atoms): 33 s on one H200.", "screened hybrid single point with a search for a lower electronic state in our DFT code, 5 runs (109 atoms): 129 to 220 s each on one H100.", "rev-vdW-DF2 single point in our DFT code (108 atoms): 26 s on 16 vCPUs (AMD EPYC).", "rev-vdW-DF2 relaxation with a search for a lower electronic state in our DFT code, 5 runs (109 atoms): 455 to 648 s each on 16 vCPUs (AMD EPYC 9755).", "r²SCAN+rVV10 spin–orbit single point in our DFT code (108 atoms): 17 s on one H200.", "r²SCAN+rVV10 spin–orbit single point with a search for a lower electronic state in our DFT code, 5 runs (109 atoms): 65 to 147 s each on one H100."]}